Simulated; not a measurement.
{"formula": "MgCd7Te8", "space_group": "F-43m", "property": "effective masses", "method": {"name": "r²SCAN+rVV10 without spin–orbit coupling or phonons, as the bare bands' conductivity masses, averaged over each edge's carriers at 300 K", "program": "The DFT code and BoltzTraP2 26.3.1", "known_error": "In our tests against HSE06 with spin–orbit coupling, r²SCAN's mean masses were 8% off for the electrons of 12 semiconductors and 13% off for the holes of nine, which were mostly too light."}, "notes": ["The distance to the next band is the least at one k-point, among the states within 0.1 eV of the edge.", "Spin–orbit coupling on its heavy atoms can change the masses markedly.", "Spin–orbit coupling splits a degenerate valence top, and in our tests on nine cubic crystals made the holes' density-of-states mass 1.8 times lighter.", "The calculated cell is nearly 8 copies of a smaller one. That folds the bands, so the next band can be the same one, brought from another wavevector.", "The remaining notes are on the crystal's structure and ground state.", "The gap in r²SCAN+rVV10 is typically 20 to 30% too narrow, by our tests.", "With spin–orbit coupling a gap in r²SCAN+rVV10 is usually too narrow, so it needn't be nearer the real one than the gap without."], "caution": "The crystal's structure or ground state is in some doubt; see the notes after the results.", "structure": {"cell": {"a": 13.013}, "sites": [["Mg", "4a", 0, 0, 0], ["Cd", "4b", 0.5, 0.5, 0.5], ["Cd", "24g", 0.0007, 0.25, 0.25], ["Te", "16e", 0.1236, 0.1236, 0.1236], ["Te", "16e", 0.625, 0.625, 0.625]], "relaxed_in": "r²SCAN+rVV10", "starting_structure": "an ordered model of a disordered alloy, made by putting other elements into a structure from the Materials Project or the Crystallography Open Database and relaxing it with the learned potential PET-OMat"}, "values": {"electron_mass_mₑ": 0.11, "electron_density_of_states_mass_mₑ": 0.11, "effective_density_of_conduction_states_at_300_K_per_cm3": 9e+17, "distance_to_the_next_conduction_band_eV": 0.8, "hole_mass_mₑ": 0.62, "hole_density_of_states_mass_mₑ": 1.8, "effective_density_of_valence_states_at_300_K_per_cm3": 6.2e+19, "distance_to_the_next_valence_band_eV": 0.0}, "ground_state": {"method": "r²SCAN+rVV10", "program": "dft", "energy_above_hull_meV_per_atom": 1, "magnetic_order": "none"}, "notes_on_the_results": {"notes": ["Three bands meet at the valence top.", "The remaining notes are on the crystal's structure and ground state.", "The ground state's band edges weren't searched for again with spin–orbit coupling, so its gap with that may be too wide."]}, "run_times": {"this_property": ["r²SCAN+rVV10 single point with band energies (16 atoms, 16 k-points, bands at 10 k-points): 13 s on 4 vCPUs (AMD EPYC).", "r²SCAN+rVV10 single point with band energies, 5 runs (16 atoms, 16 k-points): from 19 s (bands at 54 k-points) to 92 s (bands at 320 k-points) on 16 vCPUs (AMD EPYC), summing to 4.8 min.", "BoltzTraP2, band interpolation and Boltzmann transport (16 atoms, 5 bands, 304 irreducible k-points): 6 s on 4 vCPUs (Intel Xeon).", "Together these used 78 vCPU-minutes."]}}